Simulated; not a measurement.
{"formula": "Au4In2Ge", "space_group": "P-1", "property": "electric field gradients and quadrupole couplings", "method": {"name": "r²SCAN", "program": "dft", "known_error": "These runs use's own PAW data, which differ from the ground state's."}, "notes": ["The gradients are for atoms at rest. Vzz is the tensor's principal value of largest size. A coupling is the size of eQVzz/h, for the isotope's tabulated quadrupole moment Q (Stone, IAEA, INDC(NDS)-0833, 2021). A site's number counts its element's sites in the structure's order.", "Spin–orbit coupling is left out, which can move the gradients at and beside Au and In. In our tests it moved some heavy elements' by next to nothing, and Bi's in Bi₂Se₃ by over half."], "caution": "Some of these results are doubtful; see the notes after them.", "structure": {"cell": {"a": 6.143, "b": 6.955, "c": 6.944, "alpha": 84.72, "beta": 89.4, "gamma": 87.13}, "sites": [["Au", "2i", 0.0132, 0.3302, 0.389], ["Au", "2i", 0.1848, 0.9092, 0.8932], ["Au", "2i", 0.318, 0.5054, 0.8651], ["Au", "2i", 0.404, 0.8165, 0.5502], ["In", "2i", 0.2349, 0.6604, 0.2335], ["In", "2i", 0.3072, 0.1737, 0.134], ["Ge", "2i", 0.2679, 0.2179, 0.6651]], "relaxed_in": "r²SCAN", "starting_structure": "a calculated one from the Alexandria database"}, "values": {"sites": {"Au1": {"Vzz_1e21_V_per_m2": -13.3, "asymmetry": 0.26, "Vzz_axis": "at 25° to its shortest bond (to Ge)", "isotope": "197Au", "quadrupole_coupling_size_MHz": 176, "highest_NQR_line_MHz": 88.8}, "Au2": {"Vzz_1e21_V_per_m2": 13.9, "asymmetry": 0.22, "Vzz_axis": "at 90° to its shortest bond (to Ge)", "isotope": "197Au", "quadrupole_coupling_size_MHz": 184, "highest_NQR_line_MHz": 93.0}, "Au3": {"Vzz_1e21_V_per_m2": 18.8, "asymmetry": 0.44, "Vzz_axis": "at 88° to its shortest bond (to Ge)", "isotope": "197Au", "quadrupole_coupling_size_MHz": 249, "highest_NQR_line_MHz": 128}, "Au4": {"Vzz_1e21_V_per_m2": 17.7, "asymmetry": 0.88, "Vzz_axis": "at 68° to its shortest bond (to Ge)", "isotope": "197Au", "quadrupole_coupling_size_MHz": 235, "highest_NQR_line_MHz": 132}, "In1": {"Vzz_1e21_V_per_m2": -13.2, "asymmetry": 0.83, "isotope": "115In", "quadrupole_coupling_size_MHz": 246, "highest_NQR_line_MHz": 38.7}, "In2": {"Vzz_1e21_V_per_m2": -8.5, "asymmetry": 0.38, "isotope": "115In", "quadrupole_coupling_size_MHz": 159, "highest_NQR_line_MHz": 26.1}, "Ge": {"Vzz_1e21_V_per_m2": 2.62, "asymmetry": 0.49, "isotope": "73Ge", "quadrupole_coupling_size_MHz": 12.4, "highest_NQR_line_MHz": 2.03}}}, "ground_state": {"method": "r²SCAN", "program": "dft", "energy_above_hull_meV_per_atom": 60, "magnetic_order": "none"}, "notes_on_the_results": {"notes": ["By Löwdin's projections in the DFT code, Au2's d orbitals hold 9.64 electrons, and dxy + dx²−y² − (dxz + dyz)/2 − dz² is −0.06, with z along the axis of Vzz; Au3's d orbitals hold 9.66 electrons, and dxy + dx²−y² − (dxz + dyz)/2 − dz² is −0.06, with z along the axis of Vzz; Au4's d orbitals hold 9.66 electrons, and dxy + dx²−y² − (dxz + dyz)/2 − dz² is −0.07, with z along the axis of Vzz. These counts move charge from anions to cations, so they compare only between sites with like neighbours, and to about 0.03 electron. A positive imbalance makes Vzz more positive, but uneven p orbitals, which aren't counted, often outweigh it.", "The gradient at Au1, Au2, Au3 and Au4 is less sure than the known error says. Those of linear gold(I) were 11 to 38% too small, and those of square-planar gold(III) up to 1.9 mm/s off, most of all where the measured one is near zero.", "At In1, In2 and Ge, a coarser mesh of k-points may change the gradient by up to a quarter, or by 0.04 × 10²¹ V/m² where it is small.", "Where the asymmetry is near 1, Vzz's sign and axis say little."]}, "run_times": {"this_property": ["r²SCAN single point with electric field gradients (14 atoms, 630 k-points): 75 s on 16 vCPUs (Intel Xeon).", "r²SCAN single point with electric field gradients on a coarser k-mesh as a check (14 atoms, 320 k-points): 72 s on 16 vCPUs (Intel Xeon).", "r²SCAN single point (14 atoms, 320 k-points): 26 s on 16 vCPUs (AMD EPYC).", "Together these used 46 vCPU-minutes."]}}